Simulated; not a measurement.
{"formula": "Ag2SiTe3", "space_group": "Cmc2_1", "property": "lattice thermal conductivity", "of": {"temperature_K": 300}, "method": {"name": "the phonons' Boltzmann equation with three-phonon, four-phonon and isotope scattering, and wave-like tunnelling between branches, on forces from r²SCAN+rVV10", "program": "The DFT code, phono3py 4.13 and FourPhonon 1.3, with our own scripts for the force constants", "known_error": "In our test of r²SCAN near 300 K on 7 crystals with such strongly damped phonons, it was typically a factor of 1.4 from the measured value, and mostly too low."}, "notes": ["The crystal is taken as perfectly ordered, and any mixing of its elements on one kind of site, as in a solid solution, would usually lower the conductivity, and greatly if their masses differ widely.", "The conductivity is a mean over directions, for the perfect lattice as it is at 0 K, whether or not that survives to this temperature.", "The force constants were fitted to the forces in 118 randomly displaced supercells, with Born charges found by perturbation theory with r²SCAN.", "The strongest bonds set the cubic forces' share, which says little of a loosely held atom.", "The carriers' medians are weighted by the heat that each mode carries, and that of the free path needn't be the product of the other two. These medians follow whichever modes still carry the heat, so more scattering can raise them.", "Branches are counted from the lowest at each wavevector.", "The phonons' mesh has 810 wavevectors, and a listed mode's share of the heat is that of all its equivalent wavevectors together. The modes nearest Γ also stand for the longer waves that the mesh misses, so their shares, and those of the lowest frequencies, depend on the mesh. The four-phonon rates are sampled at random, so the lifetime and share of a mode that is scattered mostly that way can be far off.", "Tunnelling between branches is in the conductivity, and is left out of the shares of the heat and of the medians.", "An element's sites are numbered in the order in which the structure lists them.", "Wavevectors q are in the reciprocal axes of the conventional cell.", "The values leave out spin–orbit coupling.", "The remaining notes are on the crystal's structure and ground state.", "r²SCAN+rVV10 puts Cu's and Ag's filled d levels too high, so such a compound's gap is typically 0.6 to 1.1 eV too narrow, and can close."], "caution": "Some of these results are doubtful; see the notes after them.", "structure": {"cell": {"a": 13.09, "b": 7.636, "c": 7.179}, "sites": [["Ag", "8b", 0.159, 0.1581, 0], ["Si", "4a", 0, 0.3399, 0.472], ["Te", "4a", 0, 0.3473, 0.8393], ["Te", "8b", 0.1593, 0.186, 0.3817]], "relaxed_in": "r²SCAN+rVV10", "starting_structure": "a calculated one from the Alexandria database"}, "values": {"conductivity_W_per_m_K": 0.53, "conductivity_by_axis_W_per_m_K": {"a": 0.54, "b": 0.52, "c": 0.54}, "isotopically_pure_conductivity_W_per_m_K": 0.54, "conductivity_in_100_nm_grains_W_per_m_K": 0.4, "conductivity_by_axis_within_one_100_nm_grain_W_per_m_K": {"a": 0.38, "b": 0.41, "c": 0.42}, "frequency_below_which_heat_is_carried_in_100_nm_grains_cm-1": {"50%": 23, "90%": 91}, "percent_of_heat_by_the_lowest_three_branches_in_100_nm_grains": 50, "lattice_thermal_diffusivity_mm2_per_s": 0.41, "isochoric_heat_capacity_MJ_per_m3_K": 1.32, "heat_carriers": {"median_free_path_nm": 27, "median_speed_km_per_s": 1.4, "median_lifetime_ps": 21, "percent_of_heat_capacity_that_carries_half_the_heat": 0.36}, "frequency_below_which_heat_is_carried_cm-1": {"50%": 17, "90%": 84}, "percent_of_heat_by_frequency_cm-1": {"0 to 10": 18, "10 to 20": 40, "20 to 30": 12, "30 to 40": 6, "40 to 50": 3, "50 to 60": 2, "60 to 70": 4, "70 to 80": 2, "80 to 90": 5, "90 to 100": 3, "over 100": 5}, "percent_of_heat_by_branch": {"1": 24, "2": 32, "3": 7, "4": 5, "5": 2, "6": 2, "7 to 36": 28}, "modes_that_carry_the_most_heat": [{"branch": 2, "at": "q = (1/5, 0, 0)", "equivalent_wavevectors": 2, "frequency_cm-1": 8, "speed_km_per_s": 1.5, "lifetime_ps": 200, "percent_of_heat": 5.4}, {"branch": 2, "at": "q = (1/5, 1/9, 1/9)", "equivalent_wavevectors": 8, "frequency_cm-1": 14, "speed_km_per_s": 1.6, "lifetime_ps": 46, "percent_of_heat": 4.0}, {"branch": 2, "at": "q = (0, 1/9, 1/9)", "equivalent_wavevectors": 4, "frequency_cm-1": 13, "speed_km_per_s": 1.7, "lifetime_ps": 67, "percent_of_heat": 3.8}, {"branch": 2, "at": "q = (0, 0, 1/9)", "equivalent_wavevectors": 2, "frequency_cm-1": 7, "speed_km_per_s": 1.3, "lifetime_ps": 150, "percent_of_heat": 3.1}, {"branch": 1, "at": "q = (1/5, 0, 0)", "equivalent_wavevectors": 2, "frequency_cm-1": 8, "speed_km_per_s": 1.5, "lifetime_ps": 110, "percent_of_heat": 3.1}, {"branch": 1, "at": "q = (1/5, 1/9, 0)", "equivalent_wavevectors": 4, "frequency_cm-1": 10, "speed_km_per_s": 1.4, "lifetime_ps": 74, "percent_of_heat": 2.9}, {"branch": 3, "at": "q = (1/5, 0, 0)", "equivalent_wavevectors": 2, "frequency_cm-1": 17, "speed_km_per_s": 3.1, "lifetime_ps": 22, "percent_of_heat": 2.7}, {"branch": 1, "at": "q = (0, 1/9, 0)", "equivalent_wavevectors": 2, "frequency_cm-1": 7, "speed_km_per_s": 1.4, "lifetime_ps": 120, "percent_of_heat": 2.5}], "heat_capacity_weighted_anharmonic_linewidth_percent_of_frequency": 6.5, "cubic_forces_at_classical_thermal_displacements_percent_of_harmonic": 23, "four_phonon_percent_of_heat_carrying_phonons_scattering": 30, "tunnelling_percent_of_conductivity": 18}, "ground_state": {"method": "r²SCAN+rVV10", "program": "dft", "energy_above_hull_meV_per_atom": 22, "magnetic_order": "none"}, "notes_on_the_results": {"notes": ["The conductivity would be 60% higher without four-phonon scattering, and unchanged in the relaxation-time approximation.", "Our own correction for the longest sound waves, which phono3py's mesh samples poorly, gives 14% of the conductivity.", "The grains' walls are taken to scatter every phonon. The conductivity in grains includes 0.10 W/(m K) of tunnelling, which was calculated again with the walls' scattering added to the modes' widths. The values by axis within one grain include tunnelling.", "Tunnelling isn't calculated again for the mean values without four-phonon scattering and with one isotope of each element, but is held at 0.10 W/(m K).", "By the fitted force constants, the lowest optical mode at Γ is 21 cm⁻¹, moving the atoms mostly along a, with 54% of its kinetic energy on Ag and 45% on Te (31% on Te2 and 14% on Te1); and the lowest mode of the waves that double the cell, at q = (1/2, 1/2, 0), is 15 cm⁻¹, with 52% of its kinetic energy on Ag and 47% on Te (27% on Te2 and 20% on Te1). Under 40 cm⁻¹ the fit can be off by tens of cm⁻¹, and can hide a weak instability. A mode can be low because its atoms are heavy, so these shares needn't show which atom is held most loosely.", "At 300 K its phonons are strongly damped. Heat then also shifts their frequencies, which is left out, and can change the value by a third or more.", "A separate calculation of its harmonic spectrum, by frozen waves, found no imaginary mode at its own wavevectors.", "The remaining notes are on the crystal's structure and ground state.", "Another structure of this formula, one built by analogy with a form of Ag₂SiS₃, in space group P2_1/c, lies 7 meV per atom below the crystal."]}, "run_times": {"this_property": ["Drawing of randomly displaced supercells: 1 s on 4 vCPUs (AMD EPYC).", "r²SCAN+rVV10 single point, 122 runs: from 9 s (60 atoms, 4 k-points) to 46 s (60 atoms, 2×2×2 k-mesh) on 16 vCPUs, summing to 39 min.", "r²SCAN DFPT permittivity and Born charges with their ground state (12 atoms, 72 k-points, further k-points of its own for the field's response): 2.0 min on 16 vCPUs (AMD EPYC).", "phono3py and FourPhonon, phonon Boltzmann transport with three-phonon scattering and randomly sampled four-phonon processes, after a fit of force constants to given forces (12 atoms, 810 three-phonon q-points): 4.8 min on 16 vCPUs (AMD EPYC).", "Together these used 12 vCPU-hours."]}}